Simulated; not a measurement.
{"film": "amorphous In–Ga oxide (In:Ga = 1:1)", "defect": "one H in an oxygen vacancy", "method": "Plane-wave PAW DFT in VASP 6.6.1, with the potentials In_d, Ga_d_GW, Zn, O and H, at 450 eV, in a periodic amorphous cell of about 72 metal atoms, made self-consistent at the one k-point (¼, ¼, ¼). Each run begins with a rough one in PBEsol, which in a charged cell gives a BRMIX warning, as it starts from neutral atoms. Every run is a single point at a structure that r²SCAN relaxed in our DFT code, in a cell that a learned potential had quenched. A defect's structure is a minimum from a search about one site. It needn't be the lowest there, nor its charge the stable one. The cell has one defect for about 100 O, and a uniform background cancels any charge. Its O are matched to the perfect film's by the least movement, which also names any vacant site, and a distance from the defect is from the nearest of that site and its H. r²SCAN and LAK are meta-GGAs, and HSE06 is a screened hybrid. A quadrupole coupling, as NMR sees it, is C_Q = eQV_zz/h, where V_zz is the largest principal value in size of the electric field gradient at the nucleus, with the atoms at rest and no spin. η is that tensor's asymmetry, from 0 to 1, and near 1 the sign of C_Q means little. Q is 2.85783 for ²H, −25.58 for ¹⁷O, 772 for ¹¹⁵In, 107 for ⁷¹Ga and 122 for ⁶⁷Zn, in mb (Pyykkö, Mol. Phys. 116, 1328, 2018), the last good to 8%. The cores are frozen, so their polarisation is left out. The atoms described are any H, any hydroxyl's O, the nearest metal to any H on metal and, where electrons are trapped, the nearby metal or pair of metals whose spheres gain most s electrons in r²SCAN. Beside an H, those must also match the metals that hold the electrons in our DFT code. If that leaves no O or no metal, the most changed one is added, which is that within 4 Å whose 1s level the defect moves most, up or down. In, Ga and Zn count as bonded to O within 2.65, 2.35 and 2.5 Å, and to H within 2.45, 2.2 and 2.25, and H to O within 1.3.", "film's_making": "The film is modelled by 8 cubic, periodic and stoichiometric cells of 180 atoms, with no surface and no hydrogen of their own. A learned potential cooled each from a melt, at 10 K/ps from 1,900 to 700 K, at no pressure. r²SCAN relaxed the cells to zero pressure, though a cube keeps a shear stress of about 1 GPa, and aged them: it put a vacancy (neutral, and +2) or a proton at each O, or a hydride beside each metal atom, relaxed, undid that and relaxed again, and kept any form that was over 0.04 eV lower with no O–O or metal–metal bond. A wider search can still find lower ones. A sputtered or ALD film isn't made so, and its structure may differ.", "known_errors": "Against PySCF's r²SCAN with all electrons in 11 small molecules, the gradients at In, Ga and Zn were on average 10 to 12% too small with the usual potentials, and 2 to 4% with semicore ones, which free the next s and p shells. With either they were about 4% too small at O, and 3% too large at H. In four cells of amorphous InGaZnO₄, semicore potentials raised In's by 10%, Ga's by 9% and Zn's by 4%. No value here is corrected for that. In five defects' cells with the usual potentials, a cutoff of 600 eV or four k-points moved an element's in r²SCAN by under 1% on average. No larger cell was tried, and no second code has repeated a film.", "lab_check": "Against seven measured couplings of Zn, Ga and O in crystalline oxides and hydroxides, r²SCAN's median miss was 20%, which misses our bar of 15%, LAK's 20% and HSE06's 18%. r²SCAN's were 20 to 26% too small at three Ga, 43% at the one Zn, and up to 17% too large at three O. With semicore potentials, which we tried afterwards, its median miss was 18%. We found none at In or H, or in a film.", "series": "Quadrupole couplings: single H atoms in oxygen vacancies in amorphous In–Ga oxide (In:Ga = 1:1)", "cell": {"name": "cell 8, site 73", "atoms_with_no_defect": "In36 Ga36 O108", "side_Å": 13.16, "film's_density_g/cm³": 6.02}, "charge": "−1", "hydrogen_is": "H on metal", "metals_about_the_vacant_site_in_the_perfect_film": "In2Ga", "atoms_within_4_Å_of_the_defect_or_described_below,_by_their_numbers_in_this_cell,_xyz_in_Å": "the vacant site: 0.18 0.13 -0.34; H 179: 0.00 0.00 0.00; Ga 62: 0.45 -0.13 1.49; In 12: -1.98 -0.30 -1.00; In 16: 1.48 -0.20 -2.42; O 162: -2.50 0.68 0.73; O 166: 2.33 -0.10 1.64; O 170: -0.45 0.96 2.66; O 161: -1.04 -1.25 -2.59; O 89: -1.68 -2.41 -0.13; O 99: 0.22 -1.62 2.51; O 106: 1.53 -2.77 -0.03; O 96: -1.79 1.74 -2.28; O 176: -0.02 3.37 0.46; O 121: 2.59 2.46 0.02; In 5: -0.21 -3.18 1.21; In 2: -1.45 2.56 1.84; Ga 64: 2.82 1.66 1.70; In 35: -1.16 3.48 -1.26; In 8: 3.31 -1.87 0.60; O 95: 3.62 0.23 -2.03; Ga 46: 3.50 1.94 -1.48", "about_this_form": ["A wider search in r²SCAN has since found a lower form at this site and charge.", "In r²SCAN this form's highest filled level lies over the conduction edge or within 0.3 eV of it, so in a larger cell the band may take its electrons.", "Its H is bonded as at charge +1, and metals nearby trap the two further electrons. Except in Ga-rich films with no In, such forms nearly always lie over their site's form at +1 in HSE06, even with the Fermi level at the conduction edge."], "nuclei": [{"nucleus": "²H of atom 179", "is": "an H on metal", "neighbours_(and_how_many_O_each_metal_has)": "Ga at 1.56 Å (3 O), In at 2.24 Å (5 O); nearest O at 2.69 and 2.85 Å", "C_Q_MHz": {"r²SCAN": 0.082, "LAK": 0.085, "HSE06": 0.083}, "η": {"r²SCAN": 0.1, "LAK": 0.1, "HSE06": 0.1}}, {"nucleus": "¹⁷O of atom 106", "is": "the most changed O within 4 Å", "neighbours_(and_how_many_O_each_metal_has)": "In at 2.09 Å (6 O), In at 2.18 Å (5 O), In at 2.23 Å (6 O)", "from_the_defect_Å": 3.17, "in_the_perfect_film": "In at 2.15 Å (6 O), In at 2.15 Å (5 O), In at 2.29 Å (5 O)", "moved_from_there_Å": 0.32, "in_the_perfect_film_in_r²SCAN": {"C_Q_MHz": 3.56, "η": 0.45}, "C_Q_MHz": {"r²SCAN": 4.17, "LAK": 3.89, "HSE06": 4.4}, "η": {"r²SCAN": 0.76, "LAK": 0.75, "HSE06": 0.77}}, {"nucleus": "⁷¹Ga of atom 62", "is": "the nearest metal to an H on metal", "neighbours": "O at 1.82, 1.84 and 1.88 Å; H at 1.56 Å; nearest metal Ga at 2.98 Å", "from_the_defect_Å": 1.56, "in_the_perfect_film": "O at 1.83, 1.83, 1.84 and 1.89 Å; nearest metal Ga at 2.93 Å", "moved_from_there_Å": 0.12, "in_the_perfect_film_in_r²SCAN": {"C_Q_MHz": -16.0, "η": 0.91}, "C_Q_MHz": {"r²SCAN": -21.6, "LAK": -21.5, "HSE06": -22.2}, "η": {"r²SCAN": 0.69, "LAK": 0.69, "HSE06": 0.69}}, {"nucleus": "¹¹⁵In of atom 16", "is": "a metal with a share of the trapped electrons", "neighbours": "O at 2.12 and 2.22 Å; nearest metal Ga at 3.09 Å", "from_the_defect_Å": 2.48, "in_the_perfect_film": "O at 2.05, 2.11, 2.13, 2.15 and 2.37 Å; nearest metal In at 3.26 Å", "moved_from_there_Å": 1.07, "s_electrons_gained_in_r²SCAN": 0.35, "in_the_perfect_film_in_r²SCAN": {"C_Q_MHz": -260, "η": 0.72}, "C_Q_MHz": {"r²SCAN": 365, "LAK": 360, "HSE06": 376}, "η": {"r²SCAN": 0.85, "LAK": 0.9, "HSE06": 0.88}}], "other_atoms_within_4_Å": {"columns": "the atom (and its neighbours), its distance from the defect in Å, C_Q in MHz in the perfect film in r²SCAN, the same here in r²SCAN, LAK and HSE06, and η here in r²SCAN", "rows": ["In 12 (5 O and 1 H, was 6 O) 2.24 283 -353 -352 -375 0.67", "O 162 (In2Ga) 2.69 5.55 6.06 5.66 6.29 0.34", "O 166 (InGa2) 2.85 4.05 4.10 3.80 4.31 0.34", "O 170 (InGa2) 2.87 6.01 6.01 5.62 6.22 0.24", "O 161 (In2Ga, was In3Ga) 2.91 -2.30 3.53 3.38 3.85 0.80", "O 89 (In4) 2.94 -1.62 -1.73 -1.62 -1.84 0.90", "O 99 (In2Ga) 3.00 4.15 3.82 3.58 3.97 0.54", "O 96 (In3Ga) 3.20 1.46 1.34 1.21 1.48 0.73", "O 176 (In3) 3.34 6.02 5.78 5.34 6.06 0.47", "O 121 (InGa2) 3.37 5.22 5.19 4.93 5.33 0.36", "In 5 (5 O) 3.41 -159 -103 -102 -107 0.90", "In 2 (6 O) 3.47 179 189 189 199 0.64", "Ga 64 (4 O) 3.67 17.4 18.0 17.8 18.7 0.74", "In 35 (5 O) 3.72 -151 147 144 155 0.96", "In 8 (6 O) 3.84 -205 -243 -241 -257 0.77", "O 95 (InGa2) 3.84 5.82 4.58 4.18 4.75 0.79", "Ga 46 (4 O) 3.95 -18.9 -20.5 -20.7 -21.6 0.56"]}, "run_times": ["r²SCAN ground state, with core levels and field gradients, in VASP, 2 runs (180 atoms): 508 to 702 s each on 16 vCPUs (AMD EPYC).", "LAK ground state, with core levels and field gradients, in VASP (180 atoms): 598 s on 16 vCPUs (Intel Xeon).", "HSE06 ground state, with core levels and field gradients, in VASP (180 atoms): 2,423 s on 16 vCPUs (AMD EPYC)."]}